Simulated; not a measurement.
{"formula": "C12H6HgI2N2O2", "space_group": "Cc", "property": "Bader charges", "method": {"name": "r²SCAN+rVV10, with Bader's analysis of the density", "program": "our DFT code", "known_error": "In our tests on over 100 crystals, our DFT code's and VASP's mean charges of an element differed by 0.01 e in the median, and by about 0.3 e at most, in perchlorates, where our DFT code's match a calculation with all the electrons."}, "notes": ["Sites are numbered by element in the order of the structure's list, and are given only where an element's atoms differ by 0.05 e or more.", "A Bader charge is not an oxidation state: in a salt it's usually smaller, and in an alloy it also counts how the atoms share the space.", "Our own script averages the atoms' charges, and gives any maximum of the density on a bond between two like atoms of a non-metal or metalloid to those atoms.", "The values leave out spin–orbit coupling.", "The remaining notes are on the crystal's structure and ground state.", "Without spin–orbit coupling, a narrow gap in r²SCAN+rVV10 of a compound of Sb, Te, Hg or Tl can be too wide as well as too narrow.", "With spin–orbit coupling a gap in r²SCAN+rVV10 is usually too narrow, so it needn't be nearer the real one than the gap without."], "values": {"mean_charges_e": {"Hg": 0.64, "C": 0.35, "O": -1.15, "N": -1.3, "H": 0.12, "I": -0.34}, "charges_of_unlike_sites_e": {"C1": 0.54, "C2": -0.01, "C3": -0.02, "C4": 0.57, "C5": -0.02, "C6": 0.57, "C7": 0.55, "C8": 1.02, "C9": -0.02, "C10": -0.01, "C11": -0.02, "C12": 1.03, "H1": 0.09, "H2": 0.13, "H3": 0.13, "H4": 0.11, "H5": 0.11, "H6": 0.16}, "mean_basin_volumes_Å3": {"Hg": 25.1, "C": 9.5, "O": 18.0, "N": 14.0, "H": 6.2, "I": 49.1}}, "structure": {"cell": {"a": 11.382, "b": 8.106, "c": 15.666, "beta": 109.11}, "sites": [["Hg", "4a", 0.0025, 0.0318, -0.0023], ["C", "4a", 0.0302, 0.3748, 0.1221], ["C", "4a", 0.06, 0.4722, 0.1994], ["C", "4a", 0.1391, 0.4092, 0.2797], ["C", "4a", 0.1608, 0.1654, 0.1979], ["C", "4a", 0.1909, 0.2533, 0.2795], ["C", "4a", 0.216, -0.0022, 0.6944], ["C", "4a", 0.2212, 0.2333, 0.6125], ["C", "4a", 0.2744, 0.182, 0.3643], ["C", "4a", 0.3037, 0.0653, 0.7715], ["C", "4a", 0.3069, 0.3093, 0.6865], ["C", "4a", 0.3493, 0.2231, 0.7668], ["C", "4a", 0.3459, 0.0252, 0.3575], ["O", "4a", 0.2884, 0.2426, 0.438], ["O", "4a", 0.4326, 0.0208, 0.9216], ["N", "4a", 0.0789, 0.2248, 0.1219], ["N", "4a", 0.1784, 0.0812, 0.6165], ["H", "4a", 0.019, 0.4062, 0.6955], ["H", "4a", 0.1622, 0.4779, 0.3426], ["H", "4a", 0.1855, 0.2964, 0.5481], ["H", "4a", 0.3386, 0.4332, 0.6801], ["H", "4a", 0.4162, 0.2759, 0.8266], ["H", "4a", 0.466, 0.0829, 0.5581], ["I", "4a", 0.0346, 0.125, 0.8417], ["I", "4a", 0.3355, 0.3303, 0.0353]], "relaxed_in": "r²SCAN+rVV10", "starting_structure": "a measured one from the Crystallography Open Database"}, "ground_state": {"method": "r²SCAN+rVV10", "program": "our DFT code", "energy_above_hull_meV_per_atom": 266, "magnetic_order": "none"}, "run_times": {"this_property": ["Our DFT code, r²SCAN+rVV10 single point with Bader charges (50 atoms, 72 k-points): 35 s on 16 vCPUs (AMD EPYC)."]}}